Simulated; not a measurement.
{"formula": "CeIrSi3", "space_group": "I4mm", "property": "magnetic ordering temperature, exchange couplings and magnons", "method": {"name": "r²SCAN linear response, with a classical Monte Carlo", "program": "The DFT code and UppASD 6.0.2"}, "notes": ["The spins are turned slightly, with all the electrons free to relax, and the energy is mapped on E = −Σ J e·e over pairs of unit vectors, so a positive J favours parallel spins.", "The response is on a k-mesh of 540 points, with 112 empty bands and a smearing of 0.1 eV.", "The Curie–Weiss temperature is much rougher than an ordering temperature, and can have the wrong sign where couplings compete.", "The remaining notes are on the crystal's structure and ground state.", "r²SCAN leaves the 4f electron of trivalent Ce at the Fermi level, which can make an insulator a metal. A partly filled 4f shell has several states in r²SCAN, and a calculation can end in one that is up to 0.1 eV per atom above the lowest.", "r²SCAN can give a metal moments that are too large, or that the real one lacks, and can choose the wrong order."], "caution": "Some of these results are doubtful; see the notes after them.", "structure": {"cell": {"a": 4.238, "c": 9.822}, "sites": [["Ce", "2a", 0, 0, 0], ["Ir", "2a", 0, 0, 0.3423], ["Si", "2a", 0, 0, 0.5828], ["Si", "4b", 0, 0.5, 0.2335]], "relaxed_in": "r²SCAN", "starting_structure": "a calculated one from the Materials Project"}, "values": {"neel_temperature_K": null}, "measured": ["The measured magnetic order is antiferromagnetic, at low temperature (quoted by Sugitani et al., Journal of the Physical Society of Japan, 2006).", "The measured Néel temperature is 5 K (Sugitani et al., Journal of the Physical Society of Japan, 2006).", "The measured Weiss temperature is −142 K (quoted by Kimura and Bonalde, arXiv:1201.1648, 2012).", "A real order can be non-collinear, or repeat over a longer distance than any of the few arrangements that are calculated.", "A measured Weiss temperature is the intercept of a fit, and depends on the range that is fitted and on the crystal field as well as on the exchange."], "ground_state": {"method": "r²SCAN", "program": "dft", "energy_above_hull_meV_per_atom": 0, "magnetic_order": "antiferromagnetic"}, "notes_on_the_results": {"notes": ["Because of the f moments of Ce, none of the figures below is given as a value.", "In this calculation it is a metal. Its spins are Ce 0.86 μB, with what they induce around them. Spin–orbit coupling is left out, and the functional describes the f moments of Ce badly, so what follows may be far from the truth.", "The chief couplings in meV, each with the first atom's number of such neighbours and how their spins lie: Ce–Ce +0.38 (2 at 4.24 Å, parallel), +0.25 (2 at 4.24 Å, opposed), +0.59 (8 at 5.75 Å, half opposed), −2.55 (4 at 5.99 Å, opposed), −0.45 (2 at 8.48 Å, parallel), −0.31 (2 at 8.48 Å, parallel), +0.17 (8 at 9.48 Å, half opposed), +0.35 (8 at 10.24 Å, half opposed). They are chosen by strength, number and nearness, and the strongest left out is Ce–Ce −0.80 (2 at 9.82 Å, opposed).", "All of one atom's couplings add up to: Ce +10.2 meV. In such a sum each counts as positive where it favours this order. The model fades them out between 7 and 14 Å, and each sum is of the faded ones, though the chief couplings are given whole. Pairs that the crystal's symmetry relates have different couplings in this order, which no Heisenberg model on a rigid lattice would give. The couplings are therefore averaged for all but the magnons, and then add up to: Ce +9.94 meV. In the model, parallel spins lie 7.3 meV per spin above this order, with the structure held.", "This order isn't quite stable in the model, but cooling it in UppASD finds nothing that is lower by a thousandth of its energy.", "In a classical Monte Carlo (UppASD) it orders at 24 K, against 38 K in mean field. Moments this small change their size as they turn, which the model leaves out, so the temperatures may be wrong by a factor of two or more. Couplings that oppose this order cancel 38% of those that favour it. The Monte Carlo's figure is sensitive to errors in that share. The Curie–Weiss temperature is −18 K.", "Magnons, by UppASD's linear spin-wave theory without anisotropy: their band is 27 meV wide, and long waves travel at 12 km/s in the fastest direction and 9.6 in the slowest. The higher magnons would be broadened by the electrons' spin flips."]}, "run_times": {"this_property": ["r²SCAN single point (10 atoms, 100 k-points, spin-polarised, light settings): 38 s on 4 vCPUs (AMD EPYC).", "r²SCAN single point with exchange couplings (10 atoms, 540 k-points, spin-polarised): 21 min on 16 vCPUs (AMD EPYC).", "UppASD, classical Heisenberg Monte Carlo temperature scan with the model's ground state and spin waves (2 spins and 142 couplings per cell, supercells of some thousands of spins): 20 s on 16 vCPUs (AMD EPYC).", "Together these used 5.7 vCPU-hours."]}}